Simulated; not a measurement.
{"formula": "Ni2Pt3O8", "space_group": "C2/m", "property": "Bader charges", "method": {"name": "r²SCAN+U (U = 2.4 eV on Ni), with Bader's analysis of the density", "program": "our DFT code", "known_error": "In our tests on over 100 crystals, our DFT code's and VASP's mean charges of an element differed by 0.01 e in the median, and by about 0.3 e at most, in perchlorates, where our DFT code's match a calculation with all the electrons."}, "notes": ["Sites are numbered by element in the order of the structure's list, and are given only where an element's atoms differ by 0.05 e or more.", "A Bader charge is not an oxidation state: in a salt it's usually smaller, and in an alloy it also counts how the atoms share the space.", "Our own script averages the atoms' charges, and gives any maximum of the density on a bond between two like atoms of a non-metal or metalloid to those atoms.", "The values leave out spin–orbit coupling.", "The remaining notes are on the crystal's structure and ground state.", "In our tests on oxides of divalent Mn or Ni, the gap in r²SCAN with a U was mostly too narrow, by up to 1.8 eV.", "r²SCAN+U can choose the wrong magnetic order, or give one to a crystal that really has none."], "values": {"mean_charges_e": {"Ni": 1.35, "Pt": 1.6, "O": -0.94}, "charges_of_unlike_sites_e": {"Pt1": 1.53, "Pt2": 1.63, "O1": -0.85, "O2": -0.94, "O3": -0.98}, "mean_basin_volumes_Å3": {"Ni": 10.1, "Pt": 12.5, "O": 11.1}}, "structure": {"cell": {"a": 9.309, "b": 6.033, "c": 5.273, "beta": 97.77}, "sites": [["Ni", "4i", 0.2978, 0, 0.9421], ["Pt", "2a", 0, 0, 0], ["Pt", "4h", 0, 0.2523, 0.5], ["O", "4i", 0.1078, 0, 0.355], ["O", "4i", 0.3894, 0, 0.6299], ["O", "8j", 0.1238, 0.2312, 0.8494]], "relaxed_in": "r²SCAN+U (U = 2.4 eV on Ni)", "starting_structure": "a calculated one from the Alexandria database"}, "ground_state": {"method": "r²SCAN+U", "program": "our DFT code", "energy_above_hull_meV_per_atom": 52, "magnetic_order": "antiferromagnetic"}, "run_times": {"this_property": ["Our DFT code, r²SCAN+U single point with Bader charges (13 atoms, 288 k-points, spin-polarised): 54 s on 16 vCPUs (AMD EPYC)."]}}